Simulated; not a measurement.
{"step": "Rh(acac)2* + H* → Rh(acac)* + Hacac*", "abbreviations": {"Hacac": "acetylacetone (enol), C5H8O2", "acac": "acetylacetonate, C5H7O2"}, "face": "Rh(100)", "about": "Part of a network of reactions for the thermal atomic layer deposition of Rh on itself. The slab was cut from the crystal at rev-vdW-DF2's lattice (a = 3.811 Å), and is 7.6 Å thick, with its lowest 60% of atoms held. In rev-vdW-DF2 its surface energy is 14% above that of the lowest face that was tried, (111). In rev-vdW-DF2's tests of this slab with Cl, CO and an adatom, a finer k-mesh than the energies' moved an energy of adsorption by up to 0.01 eV (0.6%), a wider cell (where the site was the same) by 0.007 eV (0.4%), and more held layers by 0.02 eV (1.1%), where the percentages are of those energies' mean size.", "method": "Plane-wave PAW DFT in our DFT code. rev-vdW-DF2 made the structures and vibrations, from starts that learned potentials proposed, and r²SCAN+rVV10, optB88-vdW and RPBE are single points on those structures. optB88-vdW is close kin to rev-vdW-DF2, so their agreement shows little, and RPBE has no dispersion, so it binds large fragments too weakly. A star marks what is adsorbed. Each fragment is alone in its cell on a clean face, where a film that grows is crowded and rough. Energies are electronic, with no zero-point energy unless they say so. The slab is Rh125, with its lowest 75 atoms held, in a cell of 1.82 nm² by 25 Å, with a dipole correction. Its k-mesh is 2×2 shifted for structures and 3×3 shifted for energies, which are extrapolated from a Gaussian smearing of 0.2 eV. Each energy had a search for lower electronic states. rev-vdW-DF2's also tested for a magnet, and the other methods have spin only where it found one. Wavenumbers are with the slab held still, so by the reduced mass the stretch of a bond to one of its atoms is too low, by up to about half where that atom is much the lighter. Reactants and products are each at their lowest found, and apart, from runs that aren't among those timed here. Atoms count as bonded within 1.22 times the sum of their covalent radii plus 0.1 Å, and hollows of different stacking aren't told apart.", "search": "The learned potential PET-MAD began 32 scans, and refined the lowest, which it also tried at 24 other places. Another learned potential climbed from 32 copies of the lowest tops. DFT tried 2 of the lowest paths, and a lower one may exist. Moves between sites and conformers are taken to be faster than the step. One calculator jumped between all these structures, which is the likely cause of any warning on its trajectory's energy.", "known_errors": ["Against 15 barriers of small molecules on Ru, Rh, Ir and NiAl, derived from measurements (three are those of functionals that match molecular beams, one of them RPBE), the mean absolute error was 0.41 eV (46% of the mean size) in rev-vdW-DF2, 0.50 (55%) in r²SCAN+rVV10, 0.35 (39%) in optB88-vdW and 0.16 (18%) in RPBE. On average rev-vdW-DF2 put the 7 from the gas 0.56 eV (77%) too low, the 5 splittings on the surface 0.29 eV (31%) too low and the 3 recombinations 0.28 eV (22%) too high. In rev-vdW-DF2, 29 differences between them of over 0.2 eV (0.87 on average) were 58% off, and 86% had the right sign. So rev-vdW-DF2 missed our pass mark (0.2 eV and 25%, with differences under 50% off and 85% right in sign). RPBE met it. Trends between faces are barely tested. No measured case had a halogen, a precursor or a large ligand, or was on Mo or a silicide.", "In all 26 whole reactions that were checked against tabulated enthalpies (of metal halides, carbonyls and RuO₄), all four methods put the way from the gaseous precursor to the film too far uphill, by a mean 1.6 to 1.9 eV a molecule (47% to 57% of the mean size). Their spread doesn't show this error, and how it's shared among the steps is unknown.", "A random 162 steps were searched again on PET-MAD alone, about three times as hard and from another seed. In rev-vdW-DF2 its top was over 0.1 eV lower (about 14% of a typical barrier) in 24, and that much higher in 11. Only 10 of the lower ones were converged saddles that lead to the products, and those were at most 0.5 eV lower.", "As a test of the program alone, VASP made r²SCAN+rVV10 single points on the same structures for 1099 steps of smaller fragments without spin. Its barriers differed from our DFT code's by a mean 0.004 eV (0.6% of their mean size), and by at most 0.03."], "outcome": "The top is a saddle that was converged on DFT's forces, with a negative curvature along its mode. DFT relaxations from its two sides gave the structures before and after it. Those could stop at 0.05 eV/Å, so either may be a shelf and no true minimum. It's the highest point of a path of several stages, not all of which DFT followed.", "top_above_the_reactants_eV": {"rev-vdW-DF2": 1.07, "r²SCAN+rVV10": 1.28, "optB88-vdW": 1.14, "RPBE": 0.91, "range": "0.37 eV, 34% of their mean size (0.21 eV without RPBE)"}, "reaction_energy_eV": {"rev-vdW-DF2": -0.21, "r²SCAN+rVV10": -0.07, "optB88-vdW": -0.09, "RPBE": -0.42, "range": "0.35 eV, 177% of their mean size (0.14 eV without RPBE)", "signs": "agree"}, "rates": {"about": "By transition-state theory, at kT/h over the highest in free energy of the top and the two sides, with no tunnelling, diffusion or count of equivalent paths. Where two fragments meet, a constant is per site, and is to be multiplied by both coverages. The adsorbate's atoms vibrate harmonically on a rigid slab, with imaginary modes and those under 50 cm⁻¹ raised to that, which understates the entropy of what is loosely bound.", "°C": [200, 300, 400], "forward": {"rev-vdW-DF2_zero_point_change_to_the_top_eV": -0.07, "rev-vdW-DF2_prefactor_over_the_top_at_300_°C_per_s": "1.4e+13", "log10_rate_constant_per_s": {"rev-vdW-DF2": [2.5, 4.4, 5.7], "r²SCAN+rVV10": [0.2, 2.5, 4.2], "optB88-vdW": [1.7, 3.7, 5.2], "RPBE": [4.2, 5.8, 7.0], "range": [4.0, 3.3, 2.8], "range_without_RPBE": [2.3, 1.9, 1.5]}}, "backward": {"rev-vdW-DF2_zero_point_change_to_the_top_eV": -0.16, "rev-vdW-DF2_prefactor_over_the_top_at_300_°C_per_s": "1.8e+13", "log10_rate_constant_per_s": {"rev-vdW-DF2": [1.2, 3.4, 5.0], "r²SCAN+rVV10": [0.4, 2.8, 4.4], "optB88-vdW": [1.7, 3.8, 5.3], "RPBE": [0.8, 3.0, 4.6], "range": [1.3, 1.0, 0.9], "range_without_RPBE": [1.3, 1.0, 0.9]}}}, "in_rev-vdW-DF2": {"apart": {"Rh(acac)2*": "Rh to 1 Rh; C to 1 Rh (×6); O to 1 Rh (×2)", "H*": "H to 2 Rh", "Rh(acac)*": "Rh to 4 Rh; C to 1 Rh (×3); O to 1 Rh", "Hacac*": "C to 1 Rh (×2); O to 1 Rh (×2); C to 2 Rh"}, "along_the_path": {"before": {"eV_against_the_top_on_the_structures_mesh": -0.85, "parting_Rh1–O21_Å": 2.15, "forming_O29–H30_Å": 3.97, "bonded": "Rh to 4 Rh; C to 1 Rh (×4); O to 1 Rh (×3); C to 2 Rh; H to 2 Rh"}, "top": {"eV_against_the_top_on_the_structures_mesh": 0.0, "parting_Rh1–O21_Å": 2.15, "forming_O29–H30_Å": 1.35, "bonded": "Rh to 4 Rh; C to 1 Rh (×4); O to 1 Rh (×3); C to 2 Rh; H to 1 Rh"}, "after": {"eV_against_the_top_on_the_structures_mesh": -0.44, "parting_Rh1–O21_Å": 2.17, "forming_O29–H30_Å": 0.99, "bonded": "Rh to 4 Rh; C to 1 Rh (×5); O to 1 Rh (×3)"}}, "at_the_top": {"bonds_to_the_slab_Å": {"Rh1–Rh(s)": [2.62, 2.65, 2.66, 2.72], "C6–Rh(s)": [2.18], "O7–Rh(s)": [2.04], "C8–Rh(s)": [2.2], "C20–Rh(s)": [2.24], "O21–Rh(s)": [2.06], "C22–Rh(s)": [2.37, 2.45], "C24–Rh(s)": [2.12], "O29–Rh(s)": [2.17], "H30–Rh(s)": [1.8]}, "own_bonds_Å": {"C2–C6": 1.52, "Rh1–O7": 2.03, "C6–O7": 1.4, "C6–C8": 1.49, "C8–C10": 1.46, "C10–C11": 1.51, "Rh1–O15": 2.11, "C10–O15": 1.27, "C16–C20": 1.52, "Rh1–O21": 2.15, "C20–O21": 1.37, "C20–C22": 1.46, "C22–C24": 1.46, "C24–C25": 1.51, "C24–O29": 1.37}, "bader_charge_e": -0.66, "bader_charges_e": {"Rh1": 0.65, "C2": 0.03, "C6": 0.42, "O7": -0.93, "C8": -0.12, "C10": 0.8, "C11": 0.01, "O15": -1.07, "C16": 0.03, "C20": 0.5, "O21": -1.0, "C22": -0.11, "C24": 0.48, "C25": 0.03, "O29": -0.97}, "work_function_eV": {"clean": 5.37, "with_it": 4.52}, "d_band_centre_of_the_bonded_atoms_when_clean_eV": -1.69, "largest_move_of_a_slab_atom_Å": 0.15, "wavenumbers_cm-1": "1164i 66 77 87 91 101 116 133 142 149 161 165 166 192 198 215 220 231 235 239 261 267 279 287 310 359 366 403 408 444 466 496 525 544 554 587 613 646 760 774 805 814 832 852 880 885 942 944 979 984 988 993 997 998 1050 1067 1149 1153 1160 1199 1249 1323 1334 1337 1342 1343 1384 1396 1398 1406 1407 1412 1417 1417 1419 1451 2880 2899 2909 2934 2940 2953 2969 2982 3000 3016 3017 3023 3029 3049", "structure_Å": "Rh1 0.00 0.00 1.85; C2 1.69 3.73 3.03; H3 1.47 3.36 4.05; H4 2.76 3.54 2.82; H5 1.51 4.81 2.99; C6 0.81 3.00 2.03; O7 1.18 1.65 1.98; C8 -0.65 3.28 2.13; H9 -0.84 4.31 2.48; C10 -1.57 2.35 2.79; C11 -2.86 2.90 3.34; H12 -2.77 2.96 4.44; H13 -3.09 3.89 2.94; H14 -3.68 2.21 3.11; O15 -1.34 1.13 3.03; C16 -2.18 -3.70 3.01; H17 -3.15 -3.30 2.67; H18 -2.02 -3.37 4.05; H19 -2.23 -4.80 2.99; C20 -1.06 -3.17 2.14; O21 -1.14 -1.81 2.04; C22 0.17 -3.95 2.09; H23 0.03 -4.95 2.50; C24 1.57 -3.54 2.10; C25 2.54 -4.36 2.92; H26 2.51 -4.01 3.97; H27 3.57 -4.21 2.55; H28 2.30 -5.43 2.88; O29 1.88 -2.20 2.09; H30 3.05 -2.02 1.44; Rh(s) -1.37 1.19 -0.04; Rh(s) -1.37 -1.48 0.03; Rh(s) 1.46 1.21 0.00; Rh(s) 1.39 -1.45 0.11; Rh(s) 1.34 3.85 0.10; Rh(s) -1.33 3.84 0.11; Rh(s) -1.31 -4.15 0.14; Rh(s) 1.42 -4.21 0.10; Rh(s) 4.05 -1.52 0.02"}}, "notes": ["Whatever has over nine atoms other than H is in a wider cell than the rest. Each energy is taken against its own cell's clean slab."], "run_times": ["a search for a fragment's poses with the learned potential PET-MAD (154 atoms): 1,395 s on 16 vCPUs (AMD EPYC).", "a search for a step's saddles with the learned potential PET-MAD (155 atoms): 4,114 s on 16 vCPUs (AMD EPYC).", "rev-vdW-DF2 search for a saddle and its ends in our DFT code, with the learned potential PET-MAD choosing the steps (155 atoms): 2,660 s on 16 vCPUs (Intel Xeon).", "rev-vdW-DF2 relaxation of a slab in our DFT code (125 atoms): 209 s on 16 vCPUs (Intel Xeon).", "a run of our DFT code that needed more memory, 2 runs (125 to 155 atoms): 327 to 912 s each on 16 vCPUs (AMD EPYC, Intel Xeon).", "rev-vdW-DF2 single point on a slab in our DFT code, with a search for lower electronic states, 2 runs (125 to 155 atoms): 455 to 1,073 s each on 32 vCPUs (AMD EPYC, Intel Xeon).", "r²SCAN+rVV10 single point on a slab in our DFT code, with a search for lower electronic states, 2 runs (125 to 155 atoms): 561 to 1,422 s each on 16 vCPUs (Intel Xeon).", "optB88-vdW single point on a slab in our DFT code, with a search for lower electronic states, 2 runs (125 to 155 atoms): 151 to 164 s each on 16 vCPUs (AMD EPYC).", "RPBE single point on a slab in our DFT code, with a search for lower electronic states, 2 runs (125 to 155 atoms): 149 to 285 s each on 16 vCPUs (AMD EPYC, Intel Xeon).", "rev-vdW-DF2 single point on a slab in our DFT code, with a search for lower electronic states (125 atoms): 210 s on 16 vCPUs (Intel Xeon).", "searches for saddles and their ends with a learned potential, and not DFT (155 atoms): 23 s on one shared H100.", "rev-vdW-DF2 force constants of an adsorbate by finite differences in our DFT code, 5 runs (155 atoms): 1,803 to 3,362 s each on 16 vCPUs (AMD EPYC, Intel Xeon)."]}